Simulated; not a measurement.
{"formula": "CrMn5Ru2", "space_group": "C2", "property": "magnetic ground state among collinear orders", "method": {"name": "r²SCAN", "program": "dft", "known_error": "On metals of V to Ni other than oxides and halides in our tests, it told rightly whether a magnet has a net moment or is an antiferromagnet in 82 of 96, made strong magnets' net moments 14% too large on average, and gave moments to 13 of 22 that have no magnetic order. Its competing phases and elements may have used any of our builds. Put on one zero, their energies agreed within 0.13 meV per atom in nine of ten, but about one magnetic run in fifty ended in another state."}, "notes": ["The moments are spins alone, and a site's is that within a sphere whose radius is about 0.4 of its atom's shortest bond.", "A label such as Mn2 counts that element's sites, in the structure's order.", "r²SCAN puts the magnetic metals Cr, Fe and Co too low in energy beside many of their compounds, so one that has been made can seem unstable, most of all where that element is among its competing phases.", "Plain r²SCAN's moments in the antiferromagnetic metals that we tested were about right where the measured ones are large, but 1 to 2 μB too high where those are about 2 μB or less. Plain r²SCAN also gives moments, small or large, to many metals that have no magnetic order.", "r²SCAN's large moments on Mn made several metals' volumes over 5% too large in our tests."], "caution": "Some of these results are doubtful; see the notes after them.", "values": {"magnetic_order": "antiferromagnetic", "kind_of_order_is_decided_in_this_method": true, "net_moment_μB_per_formula_unit": 0.0, "site_moments_μB": {"Cr": [2.91, -2.91], "Mn2": [3.62, -3.62], "Mn3": [3.6, -3.6], "Mn1": [3.62, -3.62], "Mn4": [3.53, -3.53], "Ru": [0.32, -0.32]}, "list_of_orders": [{"order": "the ground state's order (spins opposed in all of the Cr–Mn4 pairs at 2.56 Å, all of the Mn1–Mn4 pairs at 2.58 Å, all of the Mn3–Mn4 pairs at 2.60 Å and all of the Cr–Mn2 pairs at 2.62 Å)", "energy_meV_per_magnetic_atom": -246}, {"order": "spins opposed in all of the Cr–Mn4 pairs at 2.56 Å, all of the Mn1–Mn4 pairs at 2.58 Å, all of the Mn3–Mn4 pairs at 2.60 Å and none of the Cr–Mn2 pairs at 2.62 Å", "energy_meV_per_magnetic_atom": -96}, {"order": "spins opposed in all of the Cr–Mn4 pairs at 2.56 Å, none of the Mn1–Mn4 pairs at 2.58 Å, all of the Mn3–Mn4 pairs at 2.60 Å and all of the Cr–Mn2 pairs at 2.62 Å", "energy_meV_per_magnetic_atom": -94}, {"order": "Cr opposed to Mn (spins opposed in all of the Cr–Mn4 pairs at 2.56 Å, none of the Mn1–Mn4 pairs at 2.58 Å, none of the Mn3–Mn4 pairs at 2.60 Å and all of the Cr–Mn2 pairs at 2.62 Å)", "energy_meV_per_magnetic_atom": 0}]}, "structure": {"cell": {"a": 5.232, "b": 8.211, "c": 5.234, "beta": 102.51}, "sites": [["Cr", "2a", 0, 0, 0], ["Mn", "2a", 0, 0.5065, 0], ["Mn", "2b", 0, 0.0097, 0.5], ["Mn", "2b", 0, 0.495, 0.5], ["Mn", "4c", 0.2419, 0.7548, 0.2424], ["Ru", "4c", 0.2483, 0.2519, 0.2563]], "relaxed_in": "r²SCAN", "starting_structure": "a calculated one from the Alexandria database"}, "ground_state": {"method": "r²SCAN", "program": "dft", "energy_above_hull_meV_per_atom": 46}, "notes_on_the_results": {"notes": ["By their coarse meshes of k-points, the list's energies can be several meV off.", "The crystal's relaxation began in space group P2 with 8 atoms in the primitive cell, and didn't keep that symmetry.", "Spins are opposed in all of the Cr–Mn4 pairs at 2.56 Å and in all of the Mn1–Mn4 pairs at 2.58 Å. The spins form alternating (101) layers, 1.6 Å apart.", "This is the lowest state found from 82 collinear starts. The list's distances and energies, per Cr or Mn atom, are from rougher runs with fewer k-points, on one structure close to the final one. With the two compared states relaxed and with the full k-points, this state lies 242 meV per Cr or Mn atom below the state that parallel spins led to. Some spins of a parallel start turned over by themselves, so there is no relaxed parallel state to compare with. The list leaves out further states, from −70 up."]}}